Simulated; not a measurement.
{"formula": "La2Fe17C2", "space_group": "C2/m", "property": "electric field gradients and quadrupole couplings", "method": {"name": "r²SCAN", "program": "dft", "known_error": "In our tests on 74 crystals, none a known magnet or with a U, 83 quadrupole couplings lay typically 10% from the measured ones, but small ones can be far off, and in four salts with nearly degenerate d orbitals Fe's Mössbauer splittings were mostly 1.6 to 3 times too large."}, "notes": ["The gradients are for atoms at rest. Vzz is the tensor's principal value of largest size. A coupling is the size of eQVzz/h, for the isotope's tabulated quadrupole moment Q (Stone, IAEA, INDC(NDS)-0833, 2021). A site's number counts its element's sites in the structure's order.", "The gradients are those of the magnetic state, whose order, uneven filling of the orbitals or slight distortion can give a site a gradient or an asymmetry that the structure's symmetry forbids. Where it makes a site's atoms differ, the largest is given. An NQR line leaves out the hyperfine field of that order, which would split it.", "The remaining notes are on the crystal's structure and ground state.", "r²SCAN puts the magnetic metals Cr, Fe and Co too low in energy beside many of their compounds, so one that has been made can seem unstable, most of all where that element is among its competing phases.", "r²SCAN can give a metal moments that are too large, or that the real one lacks, and can choose the wrong order."], "caution": "Some of these results are doubtful; see the notes after them.", "structure": {"cell": {"a": 9.751, "b": 8.913, "c": 6.557, "beta": 98.42}, "sites": [["La", "4i", 0.3539, 0, 0.1721], ["Fe", "2a", 0, 0, 0], ["Fe", "4f", 0.25, 0.25, 0.5], ["Fe", "4h", 0, 0.2691, 0.5], ["Fe", "4i", 0.0966, 0, 0.4058], ["Fe", "4i", 0.337, 0, 0.648], ["Fe", "8j", 0.0988, 0.2408, 0.1583], ["Fe", "8j", 0.1434, 0.141, 0.7863], ["C", "4e", 0.25, 0.25, 0]], "relaxed_in": "r²SCAN", "starting_structure": "a guess, made by putting other elements into a known structure and scaling its cell"}, "values": {"sites": {"La": {"Vzz_1e21_V_per_m2": -12.3, "asymmetry": 0.58, "Vzz_axis": "along b", "isotope": "139La", "quadrupole_coupling_size_MHz": 61.5, "highest_NQR_line_MHz": 12.7}, "Fe1": {"Vzz_1e21_V_per_m2": 5.66, "asymmetry": 0.2}, "Fe2": {"Vzz_1e21_V_per_m2": 4.91, "asymmetry": 0.31}, "Fe3": {"Vzz_1e21_V_per_m2": 5.22, "asymmetry": 0.74}, "Fe4": {"Vzz_1e21_V_per_m2": 1.23, "asymmetry": 0.05}, "Fe5": {"Vzz_1e21_V_per_m2": -6.6, "asymmetry": 0.3}, "Fe6": {"Vzz_1e21_V_per_m2": 5.39, "asymmetry": 0.21}, "Fe7": {"Vzz_1e21_V_per_m2": -2.25, "asymmetry": 0.83}, "C": {"Vzz_1e21_V_per_m2": 1.56, "asymmetry": 0.18}}}, "ground_state": {"method": "r²SCAN", "program": "dft", "energy_above_hull_meV_per_atom": 97, "magnetic_order": "ferromagnetic"}, "notes_on_the_results": {"notes": ["At Fe1, Fe2, Fe3, Fe4, Fe5, Fe6, Fe7 and C, a coarser mesh of k-points may change the gradient by up to a quarter, or by 0.04 × 10²¹ V/m² where it is small.", "Where the asymmetry is near 1, Vzz's sign and axis say little."]}, "run_times": {"this_property": ["r²SCAN single point with electric field gradients, 2 runs (21 atoms, spin-polarised): 61 s (320 k-points) and 7.6 min (720 k-points) on 16 vCPUs."]}}